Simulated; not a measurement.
{"material": "amorphous SiO₂/largely crystalline HfO₂ with an oxide layer of 50% B and 50% Mg", "family": "dipole layers between amorphous silica and largely crystalline hafnia", "design": {"dopant": "Mg", "codopant": "B", "share": 50}, "added_cations_1e14_per_cm2": {"B": 3.63, "Mg": 3.63}, "method": "Learned potentials made this structure. NEP89 quenched the two films, and PET-MAD relaxed them, and then, with every mass set to 25 u, melted the middle of the stack at 5000 K, held it at 3200 K for 4.5 ps, cooled it to 1400 K in 9 ps and then to 100 K, and relaxed it. r²SCAN at 500 eV (PAW, Γ point, dipole correction) then relaxed it for up to 12 steps, towards 0.12 eV/Å. Atoms tagged 0 stayed where the potentials put them, and those tagged 2 moved as one body. The undoped stacks' and crystalline oxides' values were calculated beforehand in the DFT code, with the same PAW files. A threshold shift is the vacuum step of a blank, which is the same stack with a layer of HfO₂, less this stack's.", "check_against_measurements": "This method missed its check: for six elements, differences between mean shifts were 0.32 V off, where 0.25 was allowed and predicting no change gives 0.44. That supports a large change's direction, and not its size. The other quantities are unchecked.", "limits": "There is no silicon channel, gate metal or fixed charge, and the layer was put at the interface by hand. The potentials have no explicit long-range electrostatics. PET-MAD's energies favour large dipoles more than r²SCAN's do, so it probably exaggerates differences between layers. The slab's free faces can set its gap. The melt's height is fixed by an assumed volume for each oxide, which the added thickness mostly repeats.", "note": "This is one small glass. Its step scatters from glass to glass by 0.6 to 1.2 V, depending on the layer, so only the mean of many is a prediction. A state's shares are as the DFT code divides it among the atoms, and another division would give other shares.", "zero_of_the_shifts": "The blank only adds HfO₂ to HfO₂, which should shift nothing, yet its vacuum step lies 0.26 ± 0.05 V from that of the stack with no layer, for an unknown cause. So the zero of these shifts is unsure by about that much, and those from the blank were mostly more negative than the measured ones. This layer's mean shift is negative from the blank and positive from the stack with no layer, so the calculation doesn't show which way it moves a threshold.", "threshold_shift_of_all_cells_V": {"mean": -0.23, "standard_error": 0.079, "cells": 127, "mean_from_the_stack_with_no_layer": 0.039}, "r2SCAN": {"vacuum_step_hafnia_less_silica_eV": -1.004, "slab_gap_eV": 4.238, "highest_filled_state_shares": {"O": 0.95, "Si": 0.0, "Hf": 0.04, "Mg": 0.0, "B": 0.0}, "lowest_empty_state_shares": {"O": 0.42, "Si": 0.0, "Hf": 0.55, "Mg": 0.02, "B": 0.0}, "threshold_shift_V": -0.818, "largest_force_left_eV_per_angstrom": 0.108, "dopants": {"B": {"effective_coordination_number": 3.2, "oxygen_bond_angstrom": 1.399, "share_of_its_oxygens_on_Si": 0.33, "share_of_its_oxygens_on_Hf": 0.67}, "Mg": {"effective_coordination_number": 3.71, "oxygen_bond_angstrom": 1.995, "share_of_its_oxygens_on_Si": 0.13, "share_of_its_oxygens_on_Hf": 0.87}}, "Si_O_Si_bridges": 42, "oxygens_on_one_Si": 12, "O_O_bonds": 0}, "structure_from_the_learned_potentials": {"cell_angstrom": [10.5, 10.5, 28.0], "elements": "O O Si O O O O O O Si Si Si Si O O Si O Si O O O Si Si O O Si O O Si O O O O Si O Si Si O O Si O O O O O O O O Si O O O Si O O O O Si Si Si Si O Si Si O O O O O Si O O Hf O O Hf O Hf Hf O O O Hf Hf O O Hf O Hf O Hf O O O Hf O Hf O O O O O Hf O O O O O O O O O O O O O O O O Hf O O Hf Hf O O O Hf O O Hf Hf O O O Hf O O Hf Hf O Hf Hf Hf O Mg B B Mg O B O O B O O O O Mg Mg O O", "tags": "110010010100100011101110111010101001111001101001011001010110000100111010212121212121211122222212111112212222111211112111111211222211222212212122111111111111111111", "positions_angstrom": [[3.703, 2.211, 10.017], [4.604, 8.622, 9.749], [0.344, 5.976, 6.042], [9.718, 9.804, 5.23], [5.361, 0.189, 11.419], [4.152, 6.838, 7.729], [7.251, 0.693, 5.115], [8.855, 4.205, 11.171], [0.529, 8.757, 7.349], [6.576, 0.977, 10.653], [0.458, 9.596, 8.721], [3.5, 6.407, 6.302], [5.622, 4.954, 11.771], [6.832, 5.11, 6.592], [0.654, 3.058, 7.774], [5.507, 4.121, 6.46], [7.051, 10.392, 9.568], [9.565, 8.565, 11.21], [8.064, 5.583, 8.999], [6.113, 8.684, 7.734], [1.271, 2.772, 10.162], [4.905, 3.199, 9.525], [8.336, 5.65, 10.59], [4.323, 5.068, 5.845], [0.587, 8.727, 11.867], [1.872, 9.436, 11.162], [6.044, 3.619, 12.579], [5.189, 3.599, 7.968], [0.344, 2.107, 9.042], [5.562, 2.706, 5.588], [6.862, 5.808, 11.183], [8.28, 10.356, 7.318], [7.775, 1.485, 11.7], [6.818, 10.139, 8.001], [4.544, 0.043, 5.198], [2.424, 2.074, 11.044], [6.346, 3.324, 14.162], [5.761, 8.304, 12.186], [9.707, 9.207, 9.694], [5.759, 1.071, 5.752], [3.595, 9.379, 7.349], [5.074, 6.1, 12.792], [6.235, 2.367, 9.932], [9.48, 6.137, 6.972], [2.433, 2.699, 12.505], [8.721, 3.647, 7.322], [3.735, 7.748, 5.34], [1.773, 9.105, 9.576], [0.486, 8.895, 5.715], [9.413, 2.052, 9.826], [9.217, 6.951, 11.025], [1.92, 6.02, 6.52], [4.563, 8.34, 8.153], [9.996, 2.326, 12.608], [1.916, 9.595, 5.27], [4.748, 4.518, 10.475], [0.292, 7.362, 5.146], [4.763, 9.143, 11.274], [5.562, 9.13, 15.7], [8.717, 0.44, 5.846], [3.476, 9.358, 5.72], [0.119, 4.393, 5.563], [10.071, 3.192, 6.557], [9.055, 2.588, 11.33], [9.642, 1.796, 5.845], [0.574, 0.648, 8.345], [3.258, 8.992, 11.879], [1.904, 0.544, 11.255], [3.912, 9.337, 15.22], [8.234, 5.179, 7.459], [8.531, 9.407, 12.114], [5.866, 0.78, 7.348], [6.675, 5.922, 21.359], [10.238, 8.575, 18.302], [4.926, 7.036, 21.068], [4.945, 4.909, 18.539], [6.674, 4.549, 22.831], [3.29, 3.84, 15.867], [1.427, 3.259, 22.459], [7.286, 4.551, 14.763], [3.177, 4.55, 22.83], [6.978, 0.847, 19.086], [8.426, 8.509, 22.454], [0.989, 2.903, 13.946], [1.428, 9.764, 20.872], [8.886, 0.017, 16.938], [8.36, 6.575, 18.49], [8.261, 2.453, 17.765], [3.175, 5.922, 21.356], [3.175, 9.799, 22.831], [10.176, 0.676, 21.355], [10.176, 4.552, 22.831], [3.176, 2.109, 22.885], [6.676, 7.359, 22.884], [1.517, 9.743, 18.807], [1.427, 4.513, 20.875], [7.918, 6.53, 15.293], [8.284, 5.342, 16.97], [4.812, 5.252, 16.446], [4.91, 6.978, 17.87], [2.295, 2.061, 15.252], [8.424, 4.514, 20.876], [8.426, 3.258, 22.458], [10.172, 5.847, 19.162], [10.176, 2.11, 22.883], [3.175, 7.358, 22.881], [4.926, 1.787, 21.068], [10.176, 7.362, 22.882], [5.417, 9.716, 17.214], [1.678, 8.551, 15.367], [6.718, 5.696, 19.252], [8.424, 9.763, 20.871], [9.672, 10.124, 14.545], [10.138, 0.5, 19.243], [6.601, 9.801, 14.701], [1.812, 5.16, 16.842], [8.425, 7.038, 21.067], [3.126, 0.563, 19.237], [3.62, 3.348, 17.807], [8.462, 9.753, 18.7], [3.184, 5.544, 19.302], [6.064, 2.976, 18.552], [10.043, 8.936, 16.101], [6.675, 0.673, 21.358], [1.057, 0.062, 16.936], [1.813, 4.602, 14.406], [10.175, 9.802, 22.824], [1.427, 8.509, 22.455], [4.925, 9.76, 20.874], [1.427, 1.79, 21.068], [8.062, 0.194, 13.633], [10.195, 1.669, 17.342], [4.927, 4.511, 20.873], [6.677, 2.109, 22.884], [6.676, 9.8, 22.83], [4.926, 8.506, 22.457], [0.703, 2.952, 18.396], [8.426, 1.79, 21.067], [3.175, 0.673, 21.359], [1.348, 4.75, 18.688], [1.425, 7.039, 21.066], [4.961, 8.706, 18.874], [10.175, 5.924, 21.359], [4.927, 3.258, 22.457], [7.329, 2.028, 14.375], [8.325, 3.521, 16.074], [6.042, 7.136, 12.836], [7.145, 2.138, 18.49], [2.348, 0.159, 15.467], [4.924, 3.154, 14.911], [4.718, 6.678, 16.451], [3.415, 7.051, 15.821], [9.899, 7.029, 15.137], [3.008, 8.278, 15.472], [10.095, 2.713, 15.6], [8.268, 7.956, 16.825], [7.188, 7.064, 13.544], [2.972, 8.48, 18.671], [1.262, 6.262, 15.339], [4.441, 1.883, 18.79], [5.767, 7.475, 15.718], [7.044, 8.342, 19.09]]}, "structure_after_r2SCAN": {"cell_angstrom": [10.5, 10.5, 28.0], "elements": "O O Si O O O O O O Si Si Si Si O O Si O Si O O O Si Si O O Si O O Si O O O O Si O Si Si O O Si O O O O O O O O Si O O O Si O O O O Si Si Si Si O Si Si O O O O O Si O O Hf O O Hf O Hf Hf O O O Hf Hf O O Hf O Hf O Hf O O O Hf O Hf O O O O O Hf O O O O O O O O O O O O O O O O Hf O O Hf Hf O O O Hf O O Hf Hf O O O Hf O O Hf Hf O Hf Hf Hf O Mg B B Mg O B O O B O O O O Mg Mg O O", "tags": "110010010100100011101110111010101001111001101001011001010110000100111010212121212121211122222212111112212222111211112111111211222211222212212122111111111111111111", "positions_angstrom": [[3.7, 2.133, 9.914], [4.592, 8.626, 9.747], [0.344, 5.976, 6.042], [9.718, 9.804, 5.23], [5.361, 0.19, 11.416], [4.152, 6.838, 7.729], [7.251, 0.693, 5.115], [8.86, 4.225, 11.186], [0.529, 8.757, 7.349], [6.579, 0.974, 10.652], [0.458, 9.596, 8.721], [3.5, 6.407, 6.302], [5.618, 4.935, 11.739], [6.832, 5.11, 6.592], [0.654, 3.058, 7.774], [5.507, 4.121, 6.46], [7.053, 10.391, 9.566], [9.565, 8.559, 11.189], [8.096, 5.579, 8.991], [6.113, 8.684, 7.734], [1.29, 2.767, 10.148], [4.894, 3.167, 9.508], [8.324, 5.655, 10.582], [4.323, 5.068, 5.845], [0.586, 8.704, 11.842], [1.87, 9.419, 11.149], [6.132, 3.624, 12.532], [5.189, 3.599, 7.968], [0.35, 2.107, 9.035], [5.562, 2.706, 5.588], [6.818, 5.797, 11.087], [8.28, 10.356, 7.318], [7.795, 1.496, 11.669], [6.818, 10.139, 8.001], [4.544, 0.043, 5.198], [2.456, 2.034, 10.982], [6.462, 3.337, 14.109], [5.756, 8.288, 12.17], [9.703, 9.198, 9.675], [5.759, 1.071, 5.752], [3.595, 9.379, 7.349], [5.09, 6.08, 12.769], [6.232, 2.362, 9.931], [9.48, 6.137, 6.972], [2.55, 2.665, 12.431], [8.721, 3.647, 7.322], [3.735, 7.748, 5.34], [1.775, 9.094, 9.563], [0.486, 8.895, 5.715], [9.416, 2.084, 9.801], [9.196, 6.955, 11.018], [1.92, 6.02, 6.52], [4.563, 8.34, 8.153], [10.034, 2.313, 12.559], [1.916, 9.595, 5.27], [4.693, 4.456, 10.493], [0.292, 7.362, 5.146], [4.762, 9.143, 11.272], [5.71, 9.15, 15.594], [8.717, 0.44, 5.846], [3.476, 9.358, 5.72], [0.119, 4.393, 5.563], [10.071, 3.192, 6.557], [9.066, 2.607, 11.308], [9.642, 1.796, 5.845], [0.574, 0.648, 8.345], [3.255, 8.999, 11.881], [1.878, 0.529, 11.228], [4.066, 9.358, 15.108], [8.234, 5.179, 7.459], [8.544, 9.424, 12.077], [5.866, 0.78, 7.348], [6.911, 5.918, 21.209], [10.397, 8.558, 18.16], [5.162, 7.031, 20.918], [5.169, 4.916, 18.392], [6.91, 4.545, 22.681], [3.417, 3.868, 15.756], [1.663, 3.254, 22.309], [7.381, 4.572, 14.704], [3.413, 4.545, 22.68], [7.192, 0.861, 18.952], [8.662, 8.504, 22.305], [1.097, 2.919, 13.85], [1.664, 9.759, 20.722], [9.073, 0.033, 16.8], [8.601, 6.595, 18.356], [8.487, 2.465, 17.662], [3.411, 5.918, 21.206], [3.411, 9.795, 22.681], [10.412, 0.671, 21.205], [10.412, 4.547, 22.682], [3.412, 2.104, 22.736], [6.912, 7.354, 22.734], [1.729, 9.734, 18.662], [1.663, 4.509, 20.725], [8.06, 6.556, 15.17], [8.51, 5.376, 16.826], [4.962, 5.267, 16.29], [5.127, 6.973, 17.749], [2.398, 2.083, 15.152], [8.66, 4.509, 20.726], [8.662, 3.254, 22.308], [10.404, 5.836, 19.021], [10.412, 2.106, 22.733], [3.411, 7.354, 22.731], [5.162, 1.783, 20.918], [10.412, 7.357, 22.733], [5.58, 9.727, 17.11], [1.836, 8.557, 15.198], [6.953, 5.696, 19.099], [8.66, 9.759, 20.721], [9.851, 10.155, 14.415], [10.364, 0.494, 19.094], [6.756, 9.834, 14.614], [1.957, 5.188, 16.696], [8.661, 7.034, 20.917], [3.335, 0.555, 19.077], [3.776, 3.367, 17.676], [8.66, 9.762, 18.564], [3.412, 5.546, 19.152], [6.257, 2.966, 18.355], [10.206, 8.943, 15.953], [6.911, 0.668, 21.208], [1.247, 0.042, 16.793], [1.925, 4.614, 14.262], [10.411, 9.797, 22.674], [1.663, 8.504, 22.305], [5.161, 9.756, 20.724], [1.663, 1.786, 20.918], [8.21, 0.252, 13.577], [10.401, 1.672, 17.205], [5.163, 4.507, 20.723], [6.913, 2.104, 22.734], [6.912, 9.795, 22.68], [5.162, 8.502, 22.307], [0.935, 2.941, 18.237], [8.662, 1.785, 20.917], [3.411, 0.668, 21.209], [1.578, 4.736, 18.551], [1.661, 7.034, 20.916], [5.168, 8.688, 18.763], [10.411, 5.919, 21.209], [5.163, 3.253, 22.307], [7.477, 2.069, 14.326], [8.482, 3.544, 15.978], [6.072, 7.111, 12.787], [7.352, 2.14, 18.344], [2.503, 0.171, 15.301], [5.048, 3.104, 14.847], [4.876, 6.691, 16.333], [3.565, 7.081, 15.747], [10.038, 7.056, 14.957], [3.164, 8.294, 15.352], [10.231, 2.744, 15.479], [8.424, 7.982, 16.674], [7.255, 7.021, 13.429], [3.172, 8.464, 18.551], [1.385, 6.279, 15.175], [4.634, 1.861, 18.569], [5.91, 7.502, 15.592], [7.248, 8.352, 18.969]]}, "run_times": ["melt and quench of 2 cells with the learned potential PET-MAD, 64 runs (162 atoms): 2,674 to 4,575 s each on 4 vCPUs (AMD EPYC, Intel Xeon).", "r²SCAN relaxation, 128 runs (162 atoms): 99 to 1,332 s each on 16 vCPUs (AMD EPYC, Intel Xeon).", "HSE06 single point, 4 runs (162 atoms): 365 to 832 s each on 16 vCPUs (AMD EPYC, Intel Xeon)."]}